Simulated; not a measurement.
{"reaction": "Nb(O)Et3 → Nb(O)HEt2 + C2H4", "what": "β-Hydride elimination from Et in triethyloxoniobium, in the gas", "ligands": {"Et": "ethyl"}, "about": "Each species is calculated as one uncharged molecule in vacuum, in its lowest form found, whatever its form in a real solid, liquid or vapour. Molecules are chosen to fill series, and some have never been made.", "series": ["β-Hydride elimination from Et in M(O)Et3, in the gas", "β-Hydride elimination from X in Nb(O)X3, in the gas"], "method": {"program": "The DFT code, in Gaussian basis sets, with all electrons and scalar relativity (X2C).", "structures": "Shapes, conformers and spins were searched with the learned potential OrbMol-v2. The lowest few of each spin were then relaxed in PBE0-D3(BJ), which also gave the harmonic vibrations. That used x2c-TZVPPall on C and H, and the energies' basis on other atoms.", "energies": "Single points on those structures, each with a search for lower electronic states, in x2c-TZVPPall (quadruple zeta from K on) with added diffuse functions, and with no counterpoise correction. Open shells are unrestricted, and so is a singlet where that lowers it. Each species has the spin that is lowest in ωB97M-V, which is the main method. ωB97M(2) is a double hybrid.", "CCSD(T)": "On restricted Hartree–Fock orbitals, in x2c-TZVPPall, plus MP2's change on going to x2c-QZVPPall with added diffuse functions. Hf to Hg instead have cc-pwCVTZ-PP and cc-pwCVQZ-PP, with core potentials. The valence is correlated, with any shells just under it, and the rest is frozen. It isn't extrapolated to a complete basis.", "thermal_terms": "An ideal gas at 1 bar, of rigid rotors with PBE0-D3(BJ)'s unscaled harmonic vibrations. The entropy of modes under about 100 cm⁻¹ is damped by Grimme's formula. Only one conformer counts, so entropies and free energies of floppy molecules are rough. All the methods share these terms, and the spin–orbit shift.", "charges_and_bond_orders": "Intrinsic charges and spin populations come from the DFT code's own form of intrinsic atomic orbitals, and bond orders are Wiberg–Mayer indices in similar orbitals.", "spin_orbit_coupling": "Its shift is that of self-consistent two-component PBE0, in a triple-zeta basis with spin–orbit core potentials on heavy atoms. A light degenerate radical has its first-order lowering instead, and a free F, Cl or Br atom has its hydride's shift plus that lowering (an atom's from the DFT code's built-in PBE atom)."}, "check_against_measurements": "This kind of step is unchecked, as the check had no such case. On 16 measured enthalpies of reductive elimination (of H2, CH4, SiH4 or a halogen, mostly from groups 13 and 14), ωB97M-V is off by a mean of 11 kJ/mol (3.7%), and passes the marks that were set beforehand.", "check_of_the_search": "Of 139 random reactions that were searched again, with 2.5 times the effort and other random starts, 0 of 263 species and 2 of 32 saddles came out over 4 kJ/mol lower. The largest fall in a barrier was 41 kJ/mol (13%). The reaction enthalpies moved by a mean of 0.1 kJ/mol (0.04%). That leaves out 1 whose repeat hadn't ended.", "products_less_reactants": {"enthalpy_at_298_K_kJ_per_mol": {"ωB97M-V": 108.9, "PBE0-D3(BJ)": 124.8, "r²SCAN-D4": 120.5, "ωB97M(2)": 108.6, "CCSD(T)": 106.7}, "agreement": "The 5 values agree on its sign. They span 18 kJ/mol, or 17% of ωB97M-V's.", "its_parts_kJ_per_mol": {"ωB97M-V electronic energy": 124.3, "spin–orbit shift": 0.1, "PBE0-D3(BJ) zero-point energy": -12.6, "heating to 298 K": -2.8}, "PBE0-D3(BJ)_entropy_at_298_K_J_per_mol_K": 111, "ωB97M-V_Gibbs_energy_at_1_bar_kJ_per_mol": {"298 K": 76, "500 K": 50, "700 K": 24}, "D3(BJ)_dispersion's_part_of_PBE0's_value_kJ_per_mol": 11.2}, "barrier": {"path": "One step, in the reactant's spin, in which a hydrogen moves from the ligand's β carbon to the centre, through a four-membered ring. No other mechanism was searched, and one may be faster.", "no_result": "In 48 tries the learned potential OrbMol-v2 found no saddle point that joins these reactants and products. That doesn't show that there is none."}, "species": [{"species": "Nb(O)Et3", "name": "triethyloxoniobium", "formula": "C6H15NbO", "spin": "singlet", "starts_relaxed": {"by the learned potential": 32, "by DFT, until clearly higher": 3}, "in_PBE0-D3(BJ)": {"bonds_to_the_centre": [{"ligand": "O", "count": 1, "distances_Å": {"Nb–O": 1.687}, "bond_order": 2.12, "relaxed_force_constant_N_per_m": 819, "ligand's_intrinsic_charge_e": -0.52}, {"ligand": "Et", "count": 3, "distances_Å": {"Nb–C": 2.157}, "bond_order": 0.86, "relaxed_force_constant_N_per_m": 201, "ligand's_intrinsic_charge_e": -0.32}], "angles_degrees": {"C–Nb–C": [111, 112, 113], "C–Nb–O": [105, 107, 108]}, "centre's_charge_e": {"intrinsic": 1.47, "Bader": 2.26}, "dipole_moment_D": 3.13, "highest_filled_level_eV": -7.36, "orbital_gap_eV": 5.95, "zero_point_energy_kJ_per_mol": 508.3, "entropy_at_298_K_J_per_mol_K": 493, "strongest_harmonic_infrared_bands_[cm⁻¹,km/mol]": [[532, 44], [563, 45], [1023, 222], [3019, 62], [3082, 44]], "atoms_Å": "Nb 0.000 0.000 0.000; O 1.657 0.106 0.297; C -0.494 -1.045 2.852; C -0.740 -1.460 1.405; H 0.573 -1.030 3.077; H -0.975 -1.722 3.564; H -0.882 -0.044 3.064; H -1.817 -1.560 1.202; H -0.285 -2.435 1.194; C -1.709 -0.549 -2.435; C -0.236 -0.650 -2.041; H -2.361 -1.100 -1.747; H -1.901 -0.958 -3.431; H -2.057 0.487 -2.449; H 0.115 -1.690 -2.083; H 0.405 -0.081 -2.721; C -2.310 1.823 0.725; C -0.850 1.960 0.296; H -2.892 1.206 0.032; H -2.402 1.369 1.715; H -2.818 2.791 0.775; H -0.277 2.570 0.997; H -0.776 2.455 -0.684"}}, {"species": "Nb(O)HEt2", "name": "diethylhydridooxoniobium", "formula": "C4H11NbO", "spin": "singlet", "starts_relaxed": {"by the learned potential": 32, "by DFT, until clearly higher": 3}, "in_PBE0-D3(BJ)": {"bonds_to_the_centre": [{"ligand": "O", "count": 1, "distances_Å": {"Nb–O": 1.682}, "bond_order": 2.12, "relaxed_force_constant_N_per_m": 827, "ligand's_intrinsic_charge_e": -0.5}, {"ligand": "H", "count": 1, "distances_Å": {"Nb–H": 1.803}, "bond_order": 0.74, "relaxed_force_constant_N_per_m": 167, "ligand's_intrinsic_charge_e": -0.3}, {"ligand": "Et", "count": 2, "distances_Å": {"Nb–C": 2.165}, "bond_order": 0.74, "relaxed_force_constant_N_per_m": 202, "ligand's_intrinsic_charge_e": -0.23}], "angles_degrees": {"C–Nb–C": [93], "C–Nb–H": [120], "C–Nb–O": [107], "H–Nb–O": [107]}, "centre's_charge_e": {"intrinsic": 1.26, "Bader": 2.16}, "dipole_moment_D": 3.04, "highest_filled_level_eV": -6.92, "orbital_gap_eV": 6.14, "zero_point_energy_kJ_per_mol": 361.6, "entropy_at_298_K_J_per_mol_K": 385, "strongest_harmonic_infrared_bands_[cm⁻¹,km/mol]": [[633, 26], [788, 43], [1033, 199], [1715, 236], [3091, 24]], "atoms_Å": "Nb 0.000 0.000 0.000; O 1.498 -0.433 0.631; H 0.061 1.767 -0.352; C 0.175 -0.388 -2.456; C -0.470 -1.417 -1.568; H -0.451 -0.041 -3.278; H 1.156 -0.675 -2.830; H 0.384 0.621 -1.936; H -1.529 -1.568 -1.761; H 0.055 -2.365 -1.516; C -1.419 0.553 1.973; C -1.511 -0.803 1.328; H -0.919 0.552 2.940; H -0.808 1.324 1.369; H -2.366 1.087 2.044; H -2.474 -1.011 0.870; H -1.191 -1.628 1.955"}}, {"species": "C2H4", "name": "ethylene", "formula": "C2H4", "smiles": "C=C", "spin": "singlet"}], "run_times": ["search over shapes, conformers and spins, with the learned potential OrbMol-v2, 3 runs (6 to 23 atoms): 14 to 195 s each on 4 vCPUs (AMD EPYC).", "PBE0-D3(BJ) relaxations and vibrations, in the DFT code, 2 runs (17 to 23 atoms): 249 to 633 s each on 8 vCPUs (AMD EPYC).", "single points in four functionals, with PBE0's charges and bond orders, in the DFT code, 2 runs (17 to 23 atoms): 81 to 162 s each on 8 vCPUs (AMD EPYC).", "PBE0-D3(BJ) relaxations and vibrations, in the DFT code (6 atoms): 10 s on 4 vCPUs (AMD EPYC).", "single points in four functionals, with PBE0's charges and bond orders, in the DFT code (6 atoms): 17 s on 4 vCPUs (AMD EPYC).", "PBE0 single points without and with spin–orbit coupling, in the DFT code (23 atoms): 14 s on 8 vCPUs (AMD EPYC).", "CCSD(T) in a triple-zeta basis, and MP2 in a quadruple-zeta one, in the DFT code (23 atoms): 560 s on 32 vCPUs (AMD EPYC).", "PBE0 single points without and with spin–orbit coupling, in the DFT code, 2 runs (6 to 17 atoms): 3 to 18 s each on 4 vCPUs (AMD EPYC).", "CCSD(T) in a triple-zeta basis, and MP2 in a quadruple-zeta one, in the DFT code (17 atoms): 243 s on 16 vCPUs (AMD EPYC).", "CCSD(T) in a triple-zeta basis, and MP2 in a quadruple-zeta one, in the DFT code (6 atoms): 5 s on 4 vCPUs (AMD EPYC).", "search for the saddle point, with the learned potential OrbMol-v2 (23 atoms): 1,040 s on 4 vCPUs (AMD EPYC)."]}